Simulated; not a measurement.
{"formula": "MgHBr", "space_group": "Pbca", "property": "effective masses", "method": {"name": "r²SCAN+rVV10 without spin–orbit coupling or phonons, as the bare bands' conductivity masses, averaged over each edge's carriers at 300 K", "program": "The DFT code and BoltzTraP2 26.3.1", "known_error": "In our tests against HSE06 with spin–orbit coupling, r²SCAN's mean masses were 8% off for the electrons of 12 semiconductors and 13% off for the holes of nine, which were mostly too light."}, "notes": ["The layers lie in the ab plane.", "A carrier's mass is the harmonic mean over directions.", "The distance to the next band is the least at one k-point, among the states within 0.1 eV of the edge.", "Spin–orbit coupling splits a degenerate valence top, and can make the holes' density-of-states mass lighter.", "Coordinates of k are in the reciprocal axes of the conventional cell.", "The remaining notes are on the crystal's structure and ground state.", "The gap in r²SCAN+rVV10 is typically 20 to 30% too narrow, by our tests."], "structure": {"cell": {"a": 5.623, "b": 6.453, "c": 12.27}, "sites": [["Mg", "8c", 0.2084, 0.1318, 0.0431], ["H", "8c", 0.0769, 0.6416, 0.5466], ["Br", "8c", 0.0497, 0.5791, 0.8508]], "relaxed_in": "r²SCAN+rVV10", "starting_structure": "a calculated one from the Alexandria database"}, "values": {"electron_mass_mₑ": 0.55, "electron_masses_by_direction_mₑ": {"along a": 0.44, "along b": 0.51, "along c": 0.84}, "electron_mass_within_layers_mₑ": 0.47, "electron_density_of_states_mass_mₑ": 1.4, "effective_density_of_conduction_states_at_300_K_per_cm3": 4.1e+19, "conduction_bottom_at": "near k = (0.29, 0.24, 0)", "distance_to_the_next_conduction_band_eV": 0.32, "hole_mass_mₑ": 1.7, "hole_masses_by_direction_mₑ": {"along a": 0.85, "along b": 2.9, "along c": 3.4}, "hole_mass_within_layers_mₑ": 1.3, "hole_density_of_states_mass_mₑ": 5.1, "effective_density_of_valence_states_at_300_K_per_cm3": 2.9e+20, "valence_top_at": "zone-boundary point k = (0.5, 0, 0)", "distance_to_the_next_valence_band_eV": 0.0}, "ground_state": {"method": "r²SCAN+rVV10", "program": "dft", "energy_above_hull_meV_per_atom": 78, "magnetic_order": "none"}, "notes_on_the_results": {"notes": ["Two bands meet at the valence top, to within 5 meV."]}, "run_times": {"this_property": ["r²SCAN+rVV10 single point with band energies, 6 runs (24 atoms, 24 k-points): from 4 s (bands at 33 k-points) to 30 s (bands at 320 k-points) on 16 vCPUs, summing to 1.8 min.", "r²SCAN+rVV10 single point with band energies (24 atoms, 24 k-points, bands at 2 k-points): 9 s on 4 vCPUs (Intel Xeon).", "BoltzTraP2, band interpolation and Boltzmann transport (24 atoms, 7 bands, 685 irreducible k-points): 10 s on 4 vCPUs (AMD EPYC).", "Together these used 30 vCPU-minutes."]}}